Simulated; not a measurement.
{"formula": "Nb2CrSi2", "space_group": "P4/mbm", "property": "optical response and colour of a metal", "method": {"name": "r²SCAN", "program": "dft", "known_error": "In our tests on 21 metals, its reflectance near 633 nm missed the measured one by 4 percentage points in the median, but by 19 to 28 in copper, TiN and AuAl₂, and in an earlier test by 38 in VN."}, "notes": ["The spectrum is that of independent particles, without local fields or spin–orbit coupling. The free electrons' damping isn't calculated, but taken as 0.1 eV. The transitions between bands are smeared by 0.1 eV, and their lifetimes, which would smooth peaks and dips, are left out.", "A reflectance is a flat surface's at normal incidence, and the colour is that of its mirror reflection in daylight. They and ε are means over polarisations. The film is free-standing and has that mean ε, and the sunlight is AM1.5G. The sphere is far smaller than the wavelength, and a value for a range is a mean over photon energy.", "These are the figures of the magnetic order that is given, and can change much with that order. The plasma energy and colour can be far off if the moments are false.", "The lowest plasmon is taken as the first energy at which ε₁ rises through zero with an ε₂ under 2, or under 5 if that zero is sharp. The strongest peak of energy loss can lie far higher. Over 8 eV ε₁ often grazes zero, so the plasmon can be many eV wide, and another zero could have counted. Its energy hasn't been tested against measurement.", "The remaining notes are on the crystal's structure and ground state.", "r²SCAN puts the magnetic metals Cr, Fe and Co too low in energy beside many of their compounds, so one that has been made can seem unstable, most of all where that element is among its competing phases.", "r²SCAN can give a metal moments that are too large, or that the real one lacks, and can choose the wrong order."], "structure": {"cell": {"a": 6.498, "c": 3.575}, "sites": [["Nb", "4g", 0.1715, 0.6715, 0], ["Cr", "2b", 0, 0, 0.5], ["Si", "4h", 0.3705, 0.8705, 0.5]], "relaxed_in": "r²SCAN", "starting_structure": "a calculated one from the Alexandria database"}, "values": {"unscreened_plasma_energy_of_free_electrons_eV": 2.74, "least_unscreened_plasma_energy_over_polarisations_eV": 2.4, "polarisation_of_plasmon_and_onset": "along c", "lowest_plasmon_eV": 20.01, "interband_onset_eV": null, "reflectance_percent": {"450 nm": 49, "550 nm": 51, "633 nm": 53, "650 nm": 53}, "permittivity_at_633_nm": {"ε1": 4.6, "ε2": 24}, "interband_ε2": {"0.5 eV": 32, "0.75 eV": 24, "1 eV": 29, "1.25 eV": 31, "1.5 eV": 31, "2 eV": 23, "3 eV": 17, "5 eV": 11}, "colour_CIELAB": {"L*": 77, "a*": 1, "b*": 2, "C*": 2}, "sunlight_absorbed_by_an_opaque_piece_percent": 46, "daylight_through_a_10_nm_film_percent": 22, "width_of_hyperbolic_range_eV": 0.0, "absorption_of_a_small_sphere_in_water_um2_per_um3": {"400 to 700 nm": 12, "700 to 1350 nm": 3.7}, "mean_interband_ε2_from_800_to_2500_nm": 29}, "ground_state": {"method": "r²SCAN", "program": "dft", "energy_above_hull_meV_per_atom": 21, "magnetic_order": "ferromagnetic"}, "notes_on_the_results": {"notes": ["The free electrons' plasma energy is 2.74 eV (2.4 across c and 3.3 along c). The plasmon is given for light polarised along c, where the crystal conducts best. That polarisation's ε₁ first rises through zero at 0.59 eV, but with an ε₂ of 31 that is too damped to count as a plasmon. The lowest zero that is sharp, or has little loss, is the plasmon at 20.01 eV.", "Up to 8 eV, the mean ε₂ of the transitions between bands has a local peak of 32 at 1.2 eV. For light polarised along c, the ε₂ of the transitions between bands is already over 1 at 0.3 eV, the lowest energy that is looked at, so no onset is given. A clear window, in which it stays under 1 just above the plasmon, is looked for only where the plasmon lies under 5 eV.", "At 633 nm, by axis, ε is 3.5 + 28i across c and 7.0 + 15i along c. Depending on the polarisation, it reflects 57% across c and 43% along c, a contrast of 14 points.", "The absorption of a small sphere of it in water has no strong, clear peak between 0.5 and 5 eV, but rises to 41 μm² per μm³ by 5 eV. The sphere's plasmon needs ε₁ near −3.5 and a small ε₂.", "From 6.01 eV to 6.95 eV, ε₁ is negative for one polarisation and positive for another, and that is the widest of several such stretches. But to count as hyperbolic it has to be larger in size than ε₂ in both, and no such range is 0.05 eV wide. Within that stretch it comes nearest at 6.59 eV, where ε is 1.1 + 9.9i across c and −1.4 + 12i along c."]}, "run_times": {"this_property": ["r²SCAN single point with independent-particle optics (10 atoms, 576 k-points, 288-point k-mesh for the optics, 129 bands, k·p interpolation between the k-points, spin-polarised): 2.7 min on 4 vCPUs (Intel Xeon)."]}}